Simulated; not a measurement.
{"formula": "CdSiAsP", "space_group": "I2_12_12_1", "property": "surface energy and band edges", "of": {"face": "(0 0 1)", "terminations": ["CdSi, with 2 P at 1.27 Å beneath it as cut", "2 As, with CdSi at 1.40 Å beneath it as cut"]}, "method": {"name": "r²SCAN on a slab", "program": "dft"}, "notes": ["The cut breaks 5.9 Cd–As (2.63 Å) and 5.9 Si–As (2.35 Å) bonds per nm², for the two new faces together.", "The slab's two sides differ, so its energy and stress are their means, and any pair of numbers is in the order of the terminations.", "The slab is bare and stoichiometric. A learned potential (PET-OMat) chose its cut.", "The remaining notes are on the crystal's structure and ground state.", "The gap in r²SCAN is typically 20 to 30% too narrow, by our tests."], "caution": "Some of these results are doubtful; see the notes after them.", "values": {"mean_surface_energy_J_per_m2": null, "ionisation_energy_eV": null, "electron_affinity_eV": null}, "structure": {"cell": {"a": 5.766, "b": 5.846, "c": 10.705}, "sites": [["Cd", "4c", 0, 0.25, 0.1173], ["Si", "4c", 0, 0.25, 0.6208], ["As", "4a", 0.2884, 0, 0.25], ["P", "4b", 0.25, 0.5485, 0]], "relaxed_in": "r²SCAN", "starting_structure": "a calculated one, made by putting other elements into a structure from the Materials Project or the Crystallography Open Database and relaxing it with the learned potential PET-OMat", "slab": {"atoms": 64, "thickness_A": 21.4, "surface_cell": {"a": 8.21, "b": 8.21, "gamma": 89.2}}}, "ground_state": {"method": "r²SCAN", "program": "dft", "energy_above_hull_meV_per_atom": 6, "magnetic_order": "none"}, "notes_on_the_results": {"notes": ["As cut, the slab has an electric field inside, from a polar cut or from charge that passes between its sides, and it wasn't relaxed. Another termination of this face needn't have one. Such a field tilts a slab's levels, and makes its energy depend on its thickness. So its figures are unreliable, and none is given as a value."], "on_the_method": {"known_error": "None applies, since it gives no value."}}, "run_times": {"this_property": ["The learned potential PET-OMat, first guess at the structure, which DFT may not use (8 atoms): 16 s on 4 vCPUs (Intel Xeon).", "The learned potential PET-OMat, screening and relaxations of candidate slabs, 3 runs (at most 128 atoms): from 59 s (1 face) to 4.7 min (14 faces) on 16 vCPUs (Intel Xeon), summing to 7.3 min.", "r²SCAN single point, 14 runs: from 13 s (16 atoms, 105 k-points) to 2.3 min (32 atoms, 90 k-points, cell with vacuum) on 16 vCPUs (AMD EPYC), summing to 13 min.", "r²SCAN single point, 6 runs: from 7 s (8 atoms, 54 k-points) to 38 s (24 atoms, 9 k-points, cell with vacuum) on 4 vCPUs (AMD EPYC), summing to 2.1 min.", "r²SCAN relaxation in a fixed cell, 6 runs (cell with vacuum): from 26 s (24 atoms, 9 k-points, 6 steps) to 1.8 min (64 atoms, 8 k-points, 7 steps) on 16 vCPUs (AMD EPYC), summing to 6.0 min.", "r²SCAN single point with band energies, 3 runs (cell with vacuum): from 67 s (40 atoms, 9 k-points, bands at 20 k-points) to 2.9 min (64 atoms, 15 k-points, bands at 18 k-points) on 16 vCPUs (AMD EPYC), summing to 6.9 min.", "r²SCAN single point with band energies, 2 runs (8 atoms, bands at 1 k-point): 7 s (48 k-points) and 8 s (75 k-points) on 4 vCPUs (AMD EPYC).", "HSE06 single point with band energies (8 atoms, 75 k-points, bands at 5 k-points): 32 s on 16 vCPUs (AMD EPYC).", "HSE06 single point, 2 runs (cell with vacuum): 3.4 min (24 atoms, 4 k-points) and 29 min (48 atoms, 6 k-points) on 16 vCPUs (AMD EPYC).", "Together these used 18 vCPU-hours.", "These runs were for 5 cuts of its faces together."]}}